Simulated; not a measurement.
{"formula": "BaCu3V2O8(OH)2", "space_group": "P-1", "property": "a calculation that gave no result", "of": {"calculation": "magnetocrystalline anisotropy", "settings": {"functional": "r2SCAN", "self-consistent": false}}, "method": {"name": "magnetocrystalline anisotropy, for the crystal as relaxed in r²SCAN+U (U = 3 eV on Cu and 1 eV on V)", "program": "dft"}, "notes": ["The remaining notes are on the crystal's structure and ground state.", "In our tests on ten oxides and oxychlorides of divalent Cu, the gap in r²SCAN with a U missed measured ones by 0.4 eV on average, and was from 1.0 too narrow to 0.4 too wide.", "r²SCAN+U can choose the wrong magnetic order, or give one to a crystal that really has none.", "With a U, an order of the d orbitals can distort a crystal far more than it really does."], "structure": {"cell": {"a": 5.846, "b": 5.954, "c": 7.637, "alpha": 67.76, "beta": 88.39, "gamma": 60.77}, "sites": [["Ba", "1a", 0, 0, 0], ["Cu", "1b", 0, 0, 0.5], ["Cu", "1g", 0, 0.5, 0.5], ["Cu", "1h", 0.5, 0.5, 0.5], ["V", "2i", 0.3911, 0.197, 0.2309], ["O", "2i", 0.2009, 0.5931, 0.623], ["O", "2i", 0.2491, 0.9879, 0.3106], ["O", "2i", 0.2719, 0.0129, 0.7051], ["O", "2i", 0.2717, 0.4582, 0.3239], ["O", "2i", 0.3096, 0.3597, 0.9899], ["H", "2i", 0.2424, 0.5026, 0.7684]], "relaxed_in": "r²SCAN+U (U = 3 eV on Cu and 1 eV on V)", "starting_structure": "a calculated one from the Materials Project"}, "ground_state": {"method": "r²SCAN+U", "program": "dft", "energy_above_hull_meV_per_atom": 0, "magnetic_order": "ferrimagnetic"}, "notes_on_the_results": {"notes": ["The anisotropy is not settled, since second variation couldn't be solved, and self-consistent runs alone aren't made for an order of so low a symmetry. The finest k-mesh has 90 points, with a smearing of 0.05 eV.", "The remaining notes are on the crystal's structure and ground state.", "The crystal's relaxation began in space group C2/m with 18 atoms in the primitive cell, and didn't keep that symmetry."]}, "run_times": {"this_calculation": ["r²SCAN single point with force-theorem magnetic anisotropy, stopped by an error (18 atoms, 48 k-points, spin-polarised): 44 s on 16 vCPUs (AMD EPYC).", "r²SCAN single point, 2 runs (18 atoms, spin-polarised): 18 s (48 k-points) and 35 s (90 k-points) on 16 vCPUs (AMD EPYC).", "pymatgen, Ewald sums of magnetic dipoles: 1 s on 4 vCPUs (Intel Xeon).", "Together these used 26 vCPU-minutes."]}}